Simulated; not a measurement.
{"formula": "MgVSi2O6", "space_group": "C2/c", "property": "magnetic ordering temperature, exchange couplings and magnons", "method": {"name": "r²SCAN+U (U = 1 eV on V) fit to collinear orders' energies, with a classical Monte Carlo", "program": "The DFT code and UppASD 6.0.2", "known_error": "On oxides and fluorides with a U it was mostly too low, and came within a quarter of the measured ordering temperature for 7 of 9 in our first test but only 1 of 11 in a second, where it gave 0.1 to 2 times the measured one, and it was far too high for a ferromagnetic iodide."}, "notes": ["These values belong to the calculated collinear order, which may well not be the real one, and another order would have others.", "The couplings are from the energies of collinear orders, with the relaxed crystal held. 16 runs were made, in cells of up to 40 atoms. The k-meshes have 24 to 45 points.", "The model leaves out anisotropy, which can hold a collinear order against a small gain.", "The Curie–Weiss temperature is much rougher than an ordering temperature, and can have the wrong sign where couplings compete.", "A coupling's neighbours are the number of such pairs that an atom of its first site has, on average.", "With the same couplings, quantum spins S would have mean-field and Curie–Weiss temperatures (S + 1)/S times as large as these classical ones.", "With a U the couplings and magnons may still be too strong. Classical spins order too low, which can hide that in the temperature.", "The remaining notes are on the crystal's structure and ground state.", "In our tests on oxides, the gap in r²SCAN with a U missed measured ones by 0.5 eV on average, and was about as often too wide as too narrow.", "r²SCAN+U can choose the wrong magnetic order, or give one to a crystal that really has none."], "caution": "Some of these results are doubtful; see the notes after them.", "values": {"neel_temperature_K": null, "mean_field_temperature_K": null, "curie_weiss_temperature_K": -2.3, "model_keeps_the_order": false, "magnon_bandwidth_meV": null, "mean_spins_with_what_they_induce_μB": {"V": 3.0}, "chief_couplings": [{"pair": "V–V", "distance_Å": 4.77, "neighbours": 2, "spins": "parallel", "J_meV": 0.2}, {"pair": "V–V", "distance_Å": 4.84, "neighbours": 2, "spins": "half opposed", "J_meV": -0.25}, {"pair": "V–V", "distance_Å": 5.29, "neighbours": 2, "spins": "opposed", "J_meV": -0.4}, {"pair": "V–V", "distance_Å": 5.44, "neighbours": 2, "spins": "half opposed", "J_meV": -0.02}, {"pair": "V–V", "distance_Å": 6.5, "neighbours": 2, "spins": "opposed", "J_meV": -0.01}, {"pair": "V–V", "distance_Å": 6.69, "neighbours": 4, "spins": "half opposed", "J_meV": 0.09}, {"pair": "V–V", "distance_Å": 7.3, "neighbours": 4, "spins": "half opposed", "J_meV": 0.01}]}, "structure": {"cell": {"a": 10.078, "b": 8.81, "c": 5.287, "beta": 111.5}, "sites": [["Mg", "4e", 0, 0.0984, 0.25], ["V", "4e", 0, 0.7298, 0.25], ["Si", "8f", 0.2106, 0.4099, 0.2077], ["O", "8f", 0.1172, 0.0885, 0.6669], ["O", "8f", 0.1284, 0.2522, 0.1716], ["O", "8f", 0.1533, 0.471, 0.8867]], "relaxed_in": "r²SCAN+U (U = 1 eV on V)", "starting_structure": "a calculated one from the Alexandria database"}, "ground_state": {"method": "r²SCAN+U", "program": "dft", "energy_above_hull_meV_per_atom": 29, "magnetic_order": "antiferromagnetic"}, "notes_on_the_results": {"notes": ["They are fitted to E = −Σ J e·e over pairs of unit vectors, so a positive J favours parallel spins. There are 7 couplings, out to 7.3 Å, which take in those of longer bonds. The fit misses the energies by 0.00 meV per spin, where those energies span 1.7 meV per spin.", "All of one atom's couplings add up to: V +1.22 meV. In such a sum each counts as positive where it favours this order. In the model, parallel spins lie 0.91 meV per spin above this order, with the structure held.", "Cooled in UppASD, the model ends in a spiral or canted state, 0.05 meV per spin below this order. That gain is 8.2% of the cooled state's energy. In that state the V–V pairs at 4.84 Å that are parallel in this order have a mean cosine of −0.12, and the V–V pairs at 6.69 Å that are opposed in this order have a mean cosine of +0.61.", "In a classical Monte Carlo (UppASD) the cooled state orders at 2.9 K, against 5.1 K in mean field. Since that state isn't the collinear order that was calculated, neither of its temperatures is given as a value.", "The remaining notes are on the crystal's structure and ground state.", "Another structure of this formula, one from the Materials Project in space group Pbca, lies 13 meV per atom below the crystal."]}, "run_times": {"this_property": ["r²SCAN+U single point, 14 runs (40 atoms, spin-polarised): from 9 s (30 k-points) to 21 s (24 k-points) on 16 vCPUs (AMD EPYC), summing to 3.4 min.", "r²SCAN+U single point, 2 runs (20 atoms, 45 k-points, spin-polarised): 18 to 27 s each on 4 vCPUs (AMD EPYC).", "UppASD, classical Heisenberg Monte Carlo temperature scan with the model's ground state (4 spins and 36 couplings per cell, supercells of some thousands of spins): 52 s on 16 vCPUs (AMD EPYC).", "Together these used 70 vCPU-minutes."]}}